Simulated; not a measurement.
{"formula": "AgAuTe", "space_group": "C2/m", "property": "band gap", "method": {"name": "HSE06, without phonons or spin–orbit coupling, but for the values that name the coupling", "program": "dft", "known_error": "In our tests HSE06 closed several narrow gaps, of up to 0.3 eV, and an optical one of 0.75 eV. A zero can also be false where the real crystal has a lower symmetry."}, "notes": ["The calculation keeps the crystal's symmetry, so it could miss a gap that needs orbitals or charges to order, or atoms to pair."], "structure": {"cell": {"a": 7.625, "b": 6.922, "c": 5.579, "beta": 99.86}, "sites": [["Ag", "4i", 0.0503, 0, 0.2596], ["Au", "4e", 0.25, 0.25, 0], ["Te", "4i", 0.3185, 0, 0.6746]], "relaxed_in": "r²SCAN+rVV10", "starting_structure": "a calculated one from the Alexandria database"}, "values": {"band_gap_eV": 0.0, "band_gap_with_spin_orbit_eV": 0.0}, "ground_state": {"method": "r²SCAN+rVV10", "program": "dft", "energy_above_hull_meV_per_atom": 21, "band_gap_eV": 0.0, "band_gap_with_spin_orbit_eV": 0.0, "magnetic_order": "none"}, "notes_on_the_results": {"notes": ["When HSE06 is made self-consistent with spin–orbit coupling, there is still no gap.", "The remaining notes are on the crystal's structure and ground state.", "The crystal's relaxation began in space group P2_1/c with 12 atoms in the primitive cell, and ended within 0.03 Å of the higher symmetry of space group C2/m."]}, "run_times": {"this_property": ["HSE06 single point with band energies (6 atoms, 147 k-points, bands at 4 k-points): 1.8 min on 16 vCPUs (AMD EPYC).", "HSE06 single point (6 atoms, 147 k-points): 60 s on 16 vCPUs (Intel Xeon).", "r²SCAN+SOC single point with band energies (6 atoms, 192 k-points, with a search for the band edges over many further k-points): 11 s on 16 vCPUs (AMD EPYC).", "HSE06+SOC single point with band energies (6 atoms, 147 k-points, bands at 4 k-points): 6.7 min on 32 vCPUs (AMD EPYC).", "r²SCAN single point, 2 runs (6 atoms): 7 s (60 k-points) and 29 s (648 k-points) on 4 vCPUs (AMD EPYC).", "r²SCAN single point with band energies (6 atoms, 320 k-points, bands at 418 k-points): 15 s on 16 vCPUs (AMD EPYC).", "Together these used 4.5 vCPU-hours."]}}